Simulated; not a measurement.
{"formula": "BiFePaO6", "space_group": "Cmm2", "property": "orbital make-up of the electronic states", "method": {"name": "r²SCAN+U (U = 2.5 eV on Fe), with Löwdin's projections of the states", "program": "our DFT code", "known_error": "In our tests on eleven compounds of Cr to Ni, VASP's U, which acts on other orbitals than our DFT code's, gave the d states 1 to 9 points more of the valence edge, in one made the lowest empty state another band's, and moved the d states' centre up by up to 0.4 eV and the anion's p down by up to 0.6 in the five where those were compared, while another choice of orbitals often changes a share by 10 to 60% of itself."}, "notes": ["Our DFT code projects the states on free atoms' orbitals, made orthogonal by Löwdin's method, and our own script averages over energy, so counts and shares are approximate.", "A shell's centre is the mean energy of the middle 80% of its filled states, over all its element's atoms, and its marks are the means around their 10% and 90% points. Its count includes its share of the bonds, so a formally empty shell has one too.", "What a shell has below the lowest energy that is counted, as in the 2s bands of N, O and F, is left out, so its count can be short.", "Energies are from the valence-band top, and states are counted down to −12 eV, or −17 for Bi 6s. A shell may have gaps between its marks, so its centre is a mean and needn't be a level. Weight in a distant band can pull a mark far out, and the centre too.", "The U lowers the filled states of the shell that it acts on and raises the empty ones, so these figures depend on its size.", "In reality the 5f states of Pa are much changed by spin–orbit coupling and by correlation, which are left out, so their figures are only a rough guide.", "The shares of the highest filled and the lowest empty state are means over any states that are degenerate with them. Those within 0.3 eV can differ, since a flatter band nearby can outweigh that state.", "The rest of the states lies in shells that aren't named, such as most elements' outer s, or in no orbital, as between the atoms. Most metals' empty p shells aren't projected on, so their neighbours' counts and shares take in part of that weight.", "The d shell of Pa is wide enough to take in part of the neighbours' states, so its weight in the filled states can be too high.", "These states are calculated without spin–orbit coupling, which would split Bi 6p.", "The remaining notes are on the crystal's structure and ground state.", "Few compounds of Pa have been made, so a missing competing phase is likelier than usual.", "In our tests on oxides, the gap in r²SCAN with a U missed measured ones by 0.5 eV on average, and was about as often too wide as too narrow.", "r²SCAN+U can choose the wrong magnetic order, or give one to a crystal that really has none."], "caution": "The crystal's structure or ground state is in some doubt; see the notes after the results.", "structure": {"cell": {"a": 6.923, "b": 7.1, "c": 10.073}, "sites": [["Bi", "2a", 0, 0, 0], ["Bi", "2b", 0, 0.5, 0.4988], ["Fe", "2a", 0, 0, 0.3356], ["Fe", "2b", 0, 0.5, 0.8352], ["Pa", "2a", 0, 0, 0.6679], ["Pa", "2b", 0, 0.5, 0.1647], ["O", "4d", 0.2898, 0, 0.3176], ["O", "4d", 0.3057, 0, 0.6931], ["O", "4d", 0.3069, 0, 0.9929], ["O", "4e", 0, 0.1766, 0.4916], ["O", "4e", 0, 0.1866, 0.1629], ["O", "4e", 0, 0.2021, 0.8438]], "relaxed_in": "r²SCAN+U (U = 2.5 eV on Fe)", "starting_structure": "a calculated one from the Alexandria database"}, "values": {"filled_shells": {"Bi 6s": {"electrons_per_atom": 1.4, "centre_eV": -8.81, "lower_mark_eV": -11.0, "upper_mark_eV": -1.0}, "Bi 6p": {"electrons_per_atom": 1.1, "centre_eV": -4.6, "lower_mark_eV": -6.1, "upper_mark_eV": -2.5}, "Fe 3d": {"electrons_per_atom": 5.6, "centre_eV": -6.41, "lower_mark_eV": -7.3, "upper_mark_eV": -2.5}, "Pa 6d": {"electrons_per_atom": 1.5, "centre_eV": -4.01, "lower_mark_eV": -6.4, "upper_mark_eV": -2.2}, "Pa 5f": {"electrons_per_atom": 1.5, "centre_eV": -2.6, "lower_mark_eV": -4.6, "upper_mark_eV": -1.3}, "O 2p": {"electrons_per_atom": 4.8, "centre_eV": -3.01, "lower_mark_eV": -5.5, "upper_mark_eV": -1.4}}, "shares_within_0.3_eV_of_the_valence_band_top_percent": {"O 2p": 63, "Bi 6s": 18, "Fe 3d": 7, "Pa 5f": 6, "Pa 6d": 2, "the rest": 3}, "shares_within_0.3_eV_of_the_conduction_band_bottom_percent": {"O 2p": 40, "Bi 6s": 26, "Fe 3d": 11, "Pa 5f": 10, "Pa 6d": 4, "the rest": 9}, "shares_of_the_highest_filled_state_percent": {"O 2p": 66, "Bi 6s": 17, "Fe 3d": 7, "Pa 5f": 5, "Pa 6d": 2, "the rest": 3}, "shares_of_the_lowest_empty_state_percent": {"O 2p": 38, "Bi 6s": 26, "Pa 5f": 11, "Fe 3d": 9, "Pa 6d": 4, "the rest": 12}}, "ground_state": {"method": "r²SCAN+U", "program": "our DFT code", "energy_above_hull_meV_per_atom": 129, "magnetic_order": "ferrimagnetic"}, "notes_on_the_results": {"notes": ["The remaining notes are on the crystal's structure and ground state.", "The crystal's relaxation began in space group P4_2nm with 18 atoms in the primitive cell, and didn't keep that symmetry.", "Its opposed Fe moments are equal, as in an antiferromagnet, and it counts as ferrimagnetic only because no symmetry relates their sites.", "Against the structure on which the magnetic orders were first compared, the lowest one's relaxation strains the crystal by up to 1.3% and shifts atoms by up to 0.18 Å."]}, "run_times": {"this_property": ["Our DFT code, r²SCAN+U single point with density of states (36 atoms, 108 k-points, 363-point k-mesh for the density of states, spin-polarised): 8.2 min on 16 vCPUs (Intel Xeon)."]}}